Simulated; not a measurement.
{"formula": "SnSeS", "space_group": "P3m1", "property": "infrared spectrum", "method": {"name": "r²SCAN+rVV10, from the harmonic vibrations at Γ and the Born charges, with the response to a field in r²SCAN", "program": "dft", "known_error": "In our tests of r²SCAN on 200 measured infrared and Raman lines of 41 crystals, half of the frequencies were within 1.6% and nine in ten within 7%, soft ones worst, but no intensity was compared with a measurement."}, "notes": ["By symmetry, the optical modes are 2A1 + 2E, seen in both Raman and infrared spectra.", "Only a few kinds of bond are examined in naming a mode's motion, so it may also stretch others.", "The lines are at their harmonic, transverse frequencies. Stability away from Γ wasn't calculated. Intensities are areas, averaged over directions and for a mole of the formula as it's written. A relative one has the largest as 100. Brackets give the direction of the field that is absorbed. Only the main shares of the kinetic energy are given.", "The values leave out spin–orbit coupling.", "The remaining notes are on the crystal's structure and ground state.", "The gap in r²SCAN+rVV10 is typically 20 to 30% too narrow, by our tests.", "With spin–orbit coupling a gap in r²SCAN+rVV10 is usually too narrow, so it needn't be nearer the real one than the gap without."], "structure": {"cell": {"a": 3.744, "c": 6.097}, "sites": [["Sn", "1a", 0, 0, 0], ["Se", "1b", "1/3", "2/3", 0.2611], ["S", "1c", "2/3", "1/3", 0.7624]], "relaxed_in": "r²SCAN+rVV10", "starting_structure": "a calculated one from the Materials Project"}, "values": {"infrared_active_lines": 4, "strongest_line_cm-1": 193, "its_intensity_km_per_mol": 707, "total_intensity_km_per_mol": 1006, "highest_polar_longitudinal_frequency_cm-1": 329, "lines": [{"frequency_cm-1": 145, "symmetry": "E (⊥ c)", "relative_intensity": 33, "raman_active": true, "kinetic_energy": "Se 66%, Sn 27%", "motion": "stretches Sn–Se"}, {"frequency_cm-1": 193, "symmetry": "E (⊥ c)", "relative_intensity": 100, "raman_active": true, "kinetic_energy": "S 79%, Sn 21%", "motion": "stretches Sn–S"}, {"frequency_cm-1": 228, "symmetry": "A1 (∥ c)", "relative_intensity": 0, "raman_active": true, "kinetic_energy": "Se 65%, Sn 21%", "motion": "stretches Sn–Se"}, {"frequency_cm-1": 318, "symmetry": "A1 (∥ c)", "relative_intensity": 9, "raman_active": true, "kinetic_energy": "S 72%, Sn 27%", "motion": "stretches Sn–S"}]}, "ground_state": {"method": "r²SCAN+rVV10", "program": "dft", "energy_above_hull_meV_per_atom": 14, "magnetic_order": "none"}, "notes_on_the_results": {"notes": ["The Born charges, as means over directions and each element's atoms, are 3.92 for Sn, −1.89 for Se and −2.03 for S. A line's dipole needn't follow from the mean Born charges, since their principal values run from 1.83 to 4.96 for Sn, from −2.45 to −0.77 for Se and from −2.52 to −1.06 for S.", "The remaining notes are on the crystal's structure and ground state.", "Another structure of this formula, one from OQMD in space group Pmn2_1, lies 9 meV per atom below the crystal."]}, "run_times": {"this_property": ["r²SCAN+rVV10 finite-difference Γ-point phonons with their ground state (3 atoms, 243 k-points): 25 s on 4 vCPUs (AMD EPYC).", "r²SCAN DFPT permittivity and Born charges with their ground state (3 atoms, 243 k-points, further k-points of its own for the field's response): 26 s on 4 vCPUs (Intel Xeon).", "Together these used 3.4 vCPU-minutes."]}}